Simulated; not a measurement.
{"formula": "SrCaRuO4", "space_group": "I4mm", "property": "electric field gradients and quadrupole couplings", "method": {"name": "r²SCAN", "program": "dft", "known_error": "In our tests on 74 crystals, none a known magnet or with a U, 83 quadrupole couplings lay typically 10% from the measured ones, but small ones can be far off, and in four salts with nearly degenerate d orbitals Fe's Mössbauer splittings were mostly 1.6 to 3 times too large."}, "notes": ["The gradients are for atoms at rest. Vzz is the tensor's principal value of largest size. A coupling is the size of eQVzz/h, for the isotope's tabulated quadrupole moment Q (Stone, IAEA, INDC(NDS)-0833, 2021). A site's number counts its element's sites in the structure's order.", "The gradients are those of the magnetic state, whose order, uneven filling of the orbitals or slight distortion can give a site a gradient or an asymmetry that the structure's symmetry forbids. Where it makes a site's atoms differ, the largest is given. An NQR line leaves out the hyperfine field of that order, which would split it.", "The remaining notes are on the crystal's structure and ground state.", "Without a U, r²SCAN can turn an insulating oxide or halide with moments into a metal.", "r²SCAN can give a metal moments that are too large, or that the real one lacks, and can choose the wrong order."], "caution": "Some of these results are doubtful; see the notes after them.", "structure": {"cell": {"a": 3.862, "c": 12.347}, "sites": [["Sr", "2a", 0, 0, 0], ["Ca", "2a", 0, 0, 0.2934], ["Ru", "2a", 0, 0, 0.6478], ["O", "2a", 0, 0, 0.479], ["O", "2a", 0, 0, 0.8098], ["O", "4b", 0, 0.5, 0.1516]], "relaxed_in": "r²SCAN", "starting_structure": "a calculated one from the Alexandria database"}, "values": {"sites": {"Sr": {"Vzz_1e21_V_per_m2": -4.85, "asymmetry": 0.0, "isotope": "87Sr", "quadrupole_coupling_size_MHz": 35.7, "highest_NQR_line_MHz": 5.96}, "Ca": {"Vzz_1e21_V_per_m2": -2.62, "asymmetry": 0.0, "isotope": "43Ca", "quadrupole_coupling_size_MHz": 2.59, "highest_NQR_line_MHz": 0.554}, "Ru": {"Vzz_1e21_V_per_m2": -1.99, "asymmetry": 0.0, "isotope": "101Ru", "quadrupole_coupling_size_MHz": 22.1, "highest_NQR_line_MHz": 6.63}, "O1": {"Vzz_1e21_V_per_m2": 5.94, "asymmetry": 0.0, "Vzz_axis": "along c (along its bonds to Ca and Ru)", "isotope": "17O", "quadrupole_coupling_size_MHz": 3.68, "highest_NQR_line_MHz": 1.1}, "O2": {"Vzz_1e21_V_per_m2": 6.02, "asymmetry": 0.0, "Vzz_axis": "along c (towards a neighbouring Ru)", "isotope": "17O", "quadrupole_coupling_size_MHz": 3.73, "highest_NQR_line_MHz": 1.12}, "O3": {"Vzz_1e21_V_per_m2": 8.91, "asymmetry": 0.02, "Vzz_axis": "at right angles to c (towards a neighbouring Ru)", "isotope": "17O", "quadrupole_coupling_size_MHz": 5.52, "highest_NQR_line_MHz": 1.65}}}, "ground_state": {"method": "r²SCAN", "program": "dft", "energy_above_hull_meV_per_atom": 61, "magnetic_order": "ferromagnetic", "kind_of_order_is_decided_in_this_method": false}, "notes_on_the_results": {"notes": ["By Löwdin's projections, O1's p orbital along the axis of Vzz holds 1.57 electrons, and the two across it 1.72 each on average; O2's p orbital along the axis of Vzz holds 1.54 electrons, and the two across it 1.73 each on average; O3's p orbital along the axis of Vzz holds 1.50 electrons, and the two across it 1.73 each on average. These counts move charge from anions to cations, so they compare only between sites with like neighbours, and to about 0.03 electron. In our tests such counts followed large changes of a gradient, but not always those of about 10%.", "At Sr, Ca and Ru, a coarser mesh of k-points may change the gradient by up to a quarter, or by 0.04 × 10²¹ V/m² where it is small.", "The remaining notes are on the crystal's structure and ground state.", "The magnetic order is undecided, since the lowest states are too close to rank with confidence.", "The Ru ions lie on a symmetry axis and, by a rough count from the net moment, may have their d level partly filled, and no run started from a Jahn–Teller distortion that alternates from ion to ion. So r²SCAN could have missed a gap that needs such a distortion, or an order of the orbitals or charges.", "The ground state leaves out spin–orbit coupling, which is strong on Ru, and can change or remove the moments, and with them the order and any gap."]}, "run_times": {"this_property": ["r²SCAN single point with electric field gradients, 2 runs (7 atoms, spin-polarised): 33 s (2,304 k-points) and 50 s (4,608 k-points) on 16 vCPUs (AMD EPYC).", "r²SCAN single point (7 atoms, 1,600 k-points, spin-polarised): 27 s on 16 vCPUs (AMD EPYC).", "Together these used 29 vCPU-minutes."]}}